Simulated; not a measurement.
{"formula": "BaYAuTe3", "space_group": "P2_1/m", "property": "Mössbauer parameters", "of": {"nucleus": "197Au"}, "method": {"name": "r²SCAN+rVV10", "program": "dft", "known_error": "Those of linear gold(I) were 11 to 38% too small, and those of square-planar gold(III) up to 1.9 mm/s off, most of all where the measured one is near zero."}, "notes": ["Spin–orbit coupling is left out, which can move the gradients at and beside Au and Te. In our tests it moved some heavy elements' by next to nothing, and Bi's in Bi₂Se₃ by over half.", "The remaining notes are on the crystal's structure and ground state.", "Without spin–orbit coupling, a narrow gap in r²SCAN+rVV10 of a compound of Sb, Te, Hg or Tl can be too wide as well as too narrow."], "caution": "The crystal's structure or ground state is in some doubt; see the notes after the results.", "values": {"sites": {"Au": {"isomer_shift_mm_per_s": null, "quadrupole_splitting_mm_per_s": 0.4, "Vzz_1e21_V_per_m2": 3.47, "asymmetry": 0.74, "Vzz_axis": "at 64° to its shortest bond (to Te)"}}}, "structure": {"cell": {"a": 9.077, "b": 4.457, "c": 10.056, "beta": 105.08}, "sites": [["Ba", "2e", 0.1985, 0.25, 0.256], ["Y", "2e", 0.6796, 0.25, 0.1608], ["Au", "2e", 0.0823, 0.25, 0.5861], ["Te", "2e", 0.0978, 0.25, 0.8697], ["Te", "2e", 0.5565, 0.25, 0.8421], ["Te", "2e", 0.7471, 0.25, 0.4711]], "relaxed_in": "r²SCAN+rVV10", "starting_structure": "a calculated one from the Alexandria database"}, "ground_state": {"method": "r²SCAN+rVV10", "program": "dft", "energy_above_hull_meV_per_atom": 18, "magnetic_order": "none"}, "notes_on_the_results": {"notes": ["The parameters are for atoms at rest. Velocities are for the γ ray of 77.3 keV. The splitting has the sign of eQVzz, for the ground level's tabulated quadrupole moment Q of +547 mb (Stone, IAEA, INDC(NDS)-0833, 2021).", "At Au the isomer shift comes out as −1.39 mm/s.", "By Löwdin's projections in the DFT code, Au's d orbitals hold 9.78 electrons, and dxy + dx²−y² − (dxz + dyz)/2 − dz² is 0.00, with z along the axis of Vzz. These counts move charge from anions to cations, so they compare only between sites with like neighbours, and to about 0.03 electron. A positive imbalance makes Vzz more positive, but uneven p orbitals, which aren't counted, often outweigh it.", "The isomer shift is against a source in Pt, from the density at the nucleus by a straight line that is fitted to the measured shifts of 12 sites. It misses those by nearly a fifth of their range, so the shift isn't given as a value.", "The remaining notes are on the crystal's structure and ground state.", "The crystal lies 18 meV per atom above another structure of this formula, one from Alexandria in space group Cmcm."]}, "run_times": {"this_property": ["r²SCAN+rVV10 single point with electric field gradients (12 atoms, 100 k-points): 80 s on 4 vCPUs (Intel Xeon).", "r²SCAN+rVV10 single point (12 atoms, 100 k-points): 17 s on 16 vCPUs (AMD EPYC).", "Together these used 9.9 vCPU-minutes."]}}